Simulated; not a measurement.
{"formula": "Mg4AgGa", "space_group": "C2/m", "property": "Bader charges", "method": {"name": "r²SCAN, with Bader's analysis of the density", "program": "our DFT code", "known_error": "In our tests on over 100 crystals, our DFT code's and VASP's mean charges of an element differed by 0.01 e in the median, and by about 0.3 e at most, in perchlorates, where our DFT code's match a calculation with all the electrons."}, "notes": ["Sites are numbered by element in the order of the structure's list, and are given only where an element's atoms differ by 0.05 e or more.", "A Bader charge is not an oxidation state: in a salt it's usually smaller, and in an alloy it also counts how the atoms share the space.", "Our own script averages the atoms' charges, and gives any maximum of the density on a bond between two like atoms of a non-metal or metalloid to those atoms.", "Electrons between the atoms, as in an electride, count as an atom's unless the density has a maximum there."], "structure": {"cell": {"a": 11.788, "b": 3.24, "c": 6.461, "beta": 105.86}, "sites": [["Mg", "4i", 0.3477, 0, 0.6754], ["Mg", "4i", 0.3488, 0, 0.1732], ["Ag", "2a", 0, 0, 0], ["Ga", "2c", 0, 0, 0.5]], "relaxed_in": "r²SCAN", "starting_structure": "a calculated one from the Alexandria database"}, "values": {"mean_charges_e": {"Mg": 1.0, "Ag": -2.07, "Ga": -1.93}, "charges_of_unlike_sites_e": {"Mg1": 1.03, "Mg2": 0.97}, "mean_basin_volumes_Å3": {"Mg": 12.3, "Ag": 35.1, "Ga": 34.3}}, "ground_state": {"method": "r²SCAN", "program": "our DFT code", "energy_above_hull_meV_per_atom": 50, "magnetic_order": "none"}, "run_times": {"this_property": ["Our DFT code, r²SCAN single point with Bader charges (6 atoms, 864 k-points): 33 s on 4 vCPUs (AMD EPYC)."]}}